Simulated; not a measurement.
{"formula": "Ba5HfN4F2", "space_group": "Amm2", "property": "lattice thermal conductivity", "of": {"temperature_K": 300}, "method": {"name": "harmonic phonons by finite displacements in r²SCAN", "program": "Our DFT code for the forces and phonopy 4.13 for the interpolation, with our own scripts for the force constants and sums", "known_error": "In our tests of r²SCAN, 11 of 136 crystals with a measured structure had an imaginary mode, and in 7 crystals whose lowest mode was at 20i to 73i cm⁻¹, VASP's lay within 9 cm⁻¹ of it."}, "notes": ["Wavevectors q are in the reciprocal axes of the conventional cell. After ≡ comes the shortest equivalent one.", "The values leave out spin–orbit coupling.", "The remaining notes are on the crystal's structure and ground state.", "The gap in r²SCAN is typically 20 to 30% too narrow, by our tests."], "structure": {"cell": {"a": 7.793, "b": 10.548, "c": 6.421}, "sites": [["Ba", "2a", 0, 0, 0], ["Ba", "8f", 0.2791, 0.1803, 0.4905], ["Hf", "2b", 0.5, 0, 0.0134], ["N", "4c", 0.2825, 0, 0.2024], ["N", "4e", 0.5, 0.1596, 0.8236], ["F", "4d", 0, 0.2124, 0.7636]], "relaxed_in": "r²SCAN", "starting_structure": "a calculated one from the Alexandria database"}, "values": {"conductivity_W_per_m_K": null}, "ground_state": {"method": "r²SCAN", "program": "our DFT code", "energy_above_hull_meV_per_atom": 36, "magnetic_order": "none"}, "notes_on_the_results": {"notes": ["No conductivity was calculated, since the Boltzmann equation needs every phonon to be real.", "There are imaginary modes at 2 of the 6 wavevectors that were calculated. The lowest calculated mode is 35i cm⁻¹ at q = (1/2, 0, 1) ≡ (1/2, 1, 0). It has 78% of its kinetic energy on Ba and 18% on F, and moves the atoms mostly along b. F moves furthest. So the crystal would distort at 0 K, unless zero-point motion prevents it. Heat can make such a structure stable, which harmonic phonons can't show."]}, "run_times": {"this_property": ["Our DFT code, r²SCAN single point (12 atoms, 128 k-points): 33 s on 4 vCPUs (Intel Xeon).", "Our DFT code, r²SCAN single point, 92 runs: from 13 s (12 atoms, 128 k-points) to 61 s (24 atoms, 64 k-points) on 16 vCPUs (Intel Xeon), summing to 50 min.", "Our DFT code, r²SCAN DFPT permittivity and Born charges with their ground state (12 atoms, 96 k-points, further k-points of its own for the field's response): 45 s on 16 vCPUs (Intel Xeon).", "phonopy, phonon spectrum and thermal properties from given force constants (12 atoms): 4 s on 4 vCPUs (Intel Xeon).", "phonopy, phonon density of states from given force constants (12 atoms): 2 s on 4 vCPUs (Intel Xeon).", "Together these used 14 vCPU-hours."]}}